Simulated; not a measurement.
{"formula": "KNa3RuO5", "space_group": "C2/m", "property": "electric field gradients and quadrupole couplings", "method": {"name": "r²SCAN", "program": "dft", "known_error": "In our tests on 74 crystals, none a known magnet or with a U, 83 quadrupole couplings lay typically 10% from the measured ones, but small ones can be far off, and in four salts with nearly degenerate d orbitals Fe's Mössbauer splittings were mostly 1.6 to 3 times too large."}, "notes": ["The gradients are for atoms at rest. Vzz is the tensor's principal value of largest size. A coupling is the size of eQVzz/h, for the isotope's tabulated quadrupole moment Q (Stone, IAEA, INDC(NDS)-0833, 2021). A site's number counts its element's sites in the structure's order.", "The gradients are those of the magnetic state, whose order, uneven filling of the orbitals or slight distortion can give a site a gradient or an asymmetry that the structure's symmetry forbids. Where it makes a site's atoms differ, the largest is given. An NQR line leaves out the hyperfine field of that order, which would split it.", "The remaining notes are on the crystal's structure and ground state.", "r²SCAN can choose the wrong magnetic order, or give one to a crystal that really has none."], "caution": "Some of these results are doubtful; see the notes after them.", "structure": {"cell": {"a": 8.931, "b": 7.393, "c": 9.002, "beta": 104}, "sites": [["K", "4g", 0, 0.2492, 0], ["Na", "4i", 0.31, 0, 0.2248], ["Na", "8j", 0.0962, 0.2441, 0.3849], ["Ru", "4i", 0.1915, 0, 0.7587], ["O", "4i", 0.025, 0, 0.238], ["O", "4i", 0.2452, 0, 0.9631], ["O", "4i", 0.4074, 0, 0.7523], ["O", "8j", 0.1645, 0.215, 0.6556]], "relaxed_in": "r²SCAN", "starting_structure": "a guess, made by putting other elements into another crystal's structure, and relaxing or resizing it with learned potentials"}, "values": {"sites": {"K": {"Vzz_1e21_V_per_m2": 2.12, "asymmetry": 0.67, "isotope": "39K", "quadrupole_coupling_size_MHz": 3.09, "highest_NQR_line_MHz": 1.65}, "Na1": {"Vzz_1e21_V_per_m2": 0.35, "asymmetry": 0.05, "Vzz_axis": "towards a neighbouring O", "isotope": "23Na", "quadrupole_coupling_size_MHz": 0.886, "highest_NQR_line_MHz": 0.443}, "Na2": {"Vzz_1e21_V_per_m2": -1.03, "asymmetry": 0.4, "Vzz_axis": "at 53° to its shortest bond (to O)", "isotope": "23Na", "quadrupole_coupling_size_MHz": 2.58, "highest_NQR_line_MHz": 1.32}, "Ru": {"Vzz_1e21_V_per_m2": -29.1, "asymmetry": 0.06, "isotope": "101Ru", "quadrupole_coupling_size_MHz": 324, "highest_NQR_line_MHz": 97.0}, "O1": {"Vzz_1e21_V_per_m2": 6.03, "asymmetry": 0.02, "isotope": "17O", "quadrupole_coupling_size_MHz": 3.73, "highest_NQR_line_MHz": 1.12}, "O2": {"Vzz_1e21_V_per_m2": -11.6, "asymmetry": 0.76, "isotope": "17O", "quadrupole_coupling_size_MHz": 7.19, "highest_NQR_line_MHz": 1.98}, "O3": {"Vzz_1e21_V_per_m2": 5.76, "asymmetry": 0.07, "isotope": "17O", "quadrupole_coupling_size_MHz": 3.56, "highest_NQR_line_MHz": 1.07}, "O4": {"Vzz_1e21_V_per_m2": -11.4, "asymmetry": 0.89, "isotope": "17O", "quadrupole_coupling_size_MHz": 7.06, "highest_NQR_line_MHz": 1.9}}}, "ground_state": {"method": "r²SCAN", "program": "dft", "energy_above_hull_meV_per_atom": 0, "magnetic_order": "antiferromagnetic"}, "notes_on_the_results": {"notes": ["Where the asymmetry is near 1, Vzz's sign and axis say little.", "The remaining notes are on the crystal's structure and ground state.", "Without a U, the gap in r²SCAN of a compound with moments on an open d shell can be several times too narrow.", "The ground state leaves out spin–orbit coupling, which is strong on Ru, and can change or remove the moments, and with them the order and any gap."]}, "run_times": {"this_property": ["r²SCAN single point with electric field gradients (40 atoms, 72 k-points, spin-polarised): 51 s on 16 vCPUs (Intel Xeon)."]}}